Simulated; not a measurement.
{"formula": "LaBi2Cu2O4Se2", "space_group": "I4/mmm", "property": "relaxed structure and formation energy", "method": {"name": "r²SCAN+rVV10", "program": "dft", "known_error": "On layered crystals in our tests, it missed measured formation enthalpies by 0.08 eV per atom and volumes by 1.9% on average. Its competing phases and elements may have used any of our builds. Put on one zero, their energies agreed within 0.13 meV per atom in nine of ten, but about one magnetic run in fifty ended in another state."}, "notes": ["A learned potential took the relaxation's first steps, and DFT finished it. No distortion of lower symmetry was looked for, except any that an order of spins or orbitals brings, so the crystal may be unstable against one.", "The values with spin–orbit coupling rest on a further run, with no atom moved. All the others leave it out. In our tests on four compounds of Pb, formation energies lay 0.12 eV per atom below measured enthalpies on average without the coupling, and 0.03 below with it.", "The hull is built from a list of measured and predicted phases of these elements, in the same method. Most of those were relaxed by a learned potential and then loosely by DFT, which in a few left the potential's cell as it was.", "In our tests the cohesive energies of 22 transition metals missed by 0.4 eV per atom on average, and a compound carries its elements' errors in proportion.", "Without spin–orbit coupling, which lowers free atoms of Tl, Pb, Bi and Po, the cohesive energy is too high.", "The states at the Fermi level are averaged over about 0.1 eV.", "Our list of phases has no other structure of this formula, so none was compared.", "r²SCAN binds monovalent Cu in oxides too weakly against divalent Cu and the metal, by about 0.1 eV for each Cu atom in our test against measurement. So it makes Cu₂O unstable against CuO and Cu, though the real one is stable."], "structure": {"cell": {"a": 3.931, "c": 24.76}, "sites": [["La", "2a", 0, 0, 0], ["Bi", "4e", 0, 0, 0.3951], ["Cu", "4d", 0, 0.5, 0.25], ["O", "8g", 0, 0.5, 0.0614], ["Se", "4e", 0, 0, 0.1909]], "relaxed_in": "r²SCAN+rVV10", "before_relaxation": {"source": "a calculated one from the Alexandria database", "space_group": "I4/mmm", "cell": {"a": 3.975, "c": 25.241}, "sites": [["La", "2a", 0, 0, 0], ["Bi", "4e", 0, 0, 0.3965], ["Cu", "4d", 0, 0.5, 0.25], ["O", "8g", 0, 0.5, 0.0602], ["Se", "4e", 0, 0, 0.191]]}}, "values": {"formation_energy_eV_per_atom": -1.533, "energy_above_hull_meV_per_atom": 0, "cohesive_energy_eV_per_atom": 4.66, "band_gap_eV": 0.0, "states_at_fermi_level_per_eV_per_atom": 0.21, "unenhanced_sommerfeld_coefficient_mJ_per_K2_per_mol_of_atoms": 0.5, "density_g_per_cm3": 7.86, "volume_Å3_per_atom": 17.39, "magnetic_order": "none", "formation_energy_with_spin_orbit_eV_per_atom": -1.456, "band_gap_with_spin_orbit_eV": 0.0, "states_at_fermi_level_with_spin_orbit_per_eV_per_atom": 0.22, "dimensions_of_bonding": 2, "is_polar": false, "nearest_neighbours_Å": {"Bi–O": 2.24, "Cu–Se": 2.45, "La–O": 2.49}, "neighbours": {"La": "8 O at 2.49 Å [LaO₈ cube]", "Bi": "4 O at 2.24 Å and 4 Se at 3.50 Å", "Cu": "4 Se at 2.45 Å and 4 Cu at 2.78 Å [CuSe₄ tetrahedron]", "O": "2 Bi at 2.24 Å (123° apart) and 2 La at 2.49 Å", "Se": "4 Cu at 2.45 Å and 4 Bi at 3.50 Å"}, "shortest_distances_of_other_pairs_Å": {"La–Bi": 3.8, "La–La": 3.93, "Bi–Bi": 3.93}, "lowest_mixture_of_other_formulas": [{"formula": "La3Bi5O12", "space_group": "I-43m", "share_of_atoms": 0.455, "formation_energy_eV_per_atom": -2.297, "structure_is_by_analogy": true}, {"formula": "BiCuOSe", "space_group": "P4/nmm", "share_of_atoms": 0.273, "formation_energy_eV_per_atom": -0.765, "structure_is_from": "the Materials Project"}, {"formula": "CuSe", "space_group": "P-3m1", "share_of_atoms": 0.182, "formation_energy_eV_per_atom": -0.189, "structure_is_from": "our own calculations"}, {"formula": "LaCuOSe", "space_group": "P4/nmm", "share_of_atoms": 0.091, "formation_energy_eV_per_atom": -2.25, "structure_is_from": "the Materials Project"}], "energy_above_that_mixture_meV_per_atom": -42}, "notes_on_the_results": {"notes": ["Through its 8 O, La shares edges with 4 La and 8 Bi. Through its 4 O and 4 Se, Bi shares faces with 4 Bi, edges with 4 La and 4 Cu, and corners with 4 Bi and 8 Cu. Through its 4 Se, Cu shares edges with 4 Bi and 4 Cu, and corners with 8 Bi and 4 Cu (Cu–Se–Cu 107°).", "The strongest bonds, judged by their lengths, form layers, and the shortest contact between those is Bi–Se at 3.50 Å. The longer bonds between the layers would make it count as three-dimensional if all were about 0.1 Å shorter, so calling it layered says little about how firmly the layers hold.", "The formation energy is relative to double hcp La, rhombohedral Bi, fcc Cu, O₂ molecules and trigonal Se.", "No lower state came from starting with parallel or opposed spins.", "Its Fermi level lies about 0.4 eV below a gap of about 0.4 eV, with 1 hole between them for every 11 atoms."]}, "run_times": {"relaxation_and_ground_state": ["The learned potential PET-MAD, first guess at the structure, which DFT may not use (11 atoms): 12 s on 4 vCPUs (Intel Xeon).", "r²SCAN+rVV10 single point, 7 runs (11 atoms): from 11 s (49 k-points, spin-polarised) to 26 s (243 k-points, spin-polarised, light settings) on 4 vCPUs (AMD EPYC), summing to 1.9 min.", "r²SCAN+rVV10 single point, 3 runs (22 atoms, 100 k-points, spin-polarised, light settings): 9 to 15 s each on 16 vCPUs (AMD EPYC), summing to 36 s.", "r²SCAN+rVV10 relaxation, 2 runs (11 atoms): 13 s (200 k-points, 7 steps) and 14 s (484 k-points, 4 steps) on 16 vCPUs (AMD EPYC).", "r²SCAN+rVV10 single point with band energies (11 atoms, 256 k-points, bands at 119 k-points): 9 s on 16 vCPUs (AMD EPYC).", "r²SCAN+rVV10 single point with density of states (11 atoms, 144 k-points, 1,152-point k-mesh for the density of states): 12 s on 16 vCPUs (AMD EPYC).", "r²SCAN+rVV10+SOC single point with density of states (11 atoms, 144 k-points, 1,152-point k-mesh for the density of states): 28 s on 16 vCPUs (AMD EPYC).", "Together these used 38 vCPU-minutes."]}}